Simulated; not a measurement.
{"formula": "Mg3Zr2TiN6", "space_group": "C2/m", "property": "orbital make-up of the electronic states", "method": {"name": "r²SCAN, with Löwdin's projections of the states", "program": "our DFT code", "known_error": "In our tests on 61 crystals, our DFT code and VASP agreed within 0.05 eV on a centre and 1 point on a share nine times in ten, but another choice of orbitals often changes a share by 10 to 60% of itself, and typically moves a centre by 0.1 eV, or by 0.3 for an early metal's d and 0.7 for a metal's p."}, "notes": ["Our DFT code projects the states on free atoms' orbitals, made orthogonal by Löwdin's method, and our own script averages over energy, so counts and shares are approximate.", "A shell's centre is the mean energy of the middle 80% of its filled states, over all its element's atoms, and its marks are the means around their 10% and 90% points. Its count includes its share of the bonds, so a formally empty shell has one too.", "What a shell has below the lowest energy that is counted, as in the 2s bands of N, O and F, is left out, so its count can be short.", "Energies are from the valence-band top, and states are counted down to −12 eV. A shell may have gaps between its marks, so its centre is a mean and needn't be a level. Weight in a distant band can pull a mark far out, and the centre too.", "The shares of the highest filled and the lowest empty state are means over any states that are degenerate with them. Those within 0.3 eV can differ, since a flatter band nearby can outweigh that state.", "The rest of the states lies in shells that aren't named, such as most elements' outer s, or in no orbital, as between the atoms. Most metals' empty p shells aren't projected on, so their neighbours' counts and shares take in part of that weight."], "values": {"filled_shells": {"Zr 4d": {"electrons_per_atom": 2.1, "centre_eV": -3.31, "lower_mark_eV": -4.9, "upper_mark_eV": -1.6}, "Ti 3d": {"electrons_per_atom": 2.2, "centre_eV": -3.02, "lower_mark_eV": -4.7, "upper_mark_eV": -1.5}, "N 2p": {"electrons_per_atom": 4.5, "centre_eV": -2.54, "lower_mark_eV": -4.6, "upper_mark_eV": -0.8}}, "shares_within_0.3_eV_of_the_valence_band_top_percent": {"N 2p": 95, "Zr 4d": 1, "Ti 3d": 1, "the rest": 3}, "shares_within_0.3_eV_of_the_conduction_band_bottom_percent": {"Ti 3d": 46, "Zr 4d": 30, "N 2p": 16, "the rest": 8}, "shares_of_the_highest_filled_state_percent": {"N 2p": 97, "the rest": 2}, "shares_of_the_lowest_empty_state_percent": {"Ti 3d": 47, "Zr 4d": 33, "N 2p": 12, "the rest": 8}}, "structure": {"cell": {"a": 13.66, "b": 3.15, "c": 6.25, "beta": 102.65}, "sites": [["Mg", "2a", 0, 0, 0], ["Mg", "4i", 0.3379, 0, 0.6682], ["Zr", "4i", 0.3354, 0, 0.1729], ["Ti", "2c", 0, 0, 0.5], ["N", "4i", 0.1583, 0, 0.5819], ["N", "4i", 0.1676, 0, 0.0782], ["N", "4i", 0.4985, 0, 0.2684]], "relaxed_in": "r²SCAN", "starting_structure": "a calculated one from the Alexandria database"}, "ground_state": {"method": "r²SCAN", "program": "our DFT code", "energy_above_hull_meV_per_atom": 31, "magnetic_order": "none"}, "notes_on_the_results": {"notes": ["The remaining notes are on the crystal's structure and ground state.", "At its size, the gap in r²SCAN is typically 20 to 40% too narrow, by our tests, and can be under half the real one."]}, "run_times": {"this_property": ["Our DFT code, r²SCAN single point with density of states (12 atoms, 256 k-points, 2,916-point k-mesh for the density of states): 40 s on 16 vCPUs (AMD EPYC)."]}}